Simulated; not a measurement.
{"material": "amorphous SiO₂/largely crystalline HfO₂ with an oxide layer of 75% Nb and 25% Sr", "family": "dipole layers between amorphous silica and largely crystalline hafnia", "design": {"dopant": "Sr", "codopant": "Nb", "share": 75}, "added_cations_1e14_per_cm2": {"Nb": 5.44, "Sr": 1.81}, "method": "Learned potentials made this structure. NEP89 quenched the two films, and PET-MAD relaxed them, and then, with every mass set to 25 u, melted the middle of the stack at 5000 K, held it at 3200 K for 4.5 ps, cooled it to 1400 K in 9 ps and then to 100 K, and relaxed it. r²SCAN at 500 eV (PAW, Γ point, dipole correction) then relaxed it for up to 12 steps, towards 0.12 eV/Å. Atoms tagged 0 stayed where the potentials put them, and those tagged 2 moved as one body. The undoped stacks' and crystalline oxides' values were calculated beforehand in the DFT code, with the same PAW files. A threshold shift is the vacuum step of a blank, which is the same stack with a layer of HfO₂, less this stack's.", "check_against_measurements": "This method missed its check: for six elements, differences between mean shifts were 0.32 V off, where 0.25 was allowed and predicting no change gives 0.44. That supports a large change's direction, and not its size. The other quantities are unchecked. No measured shift was compared for Nb. Measured with Sr alone, in other stacks: the most negative of five caps of unknown dose (Kirsch et al., Applied Physics Letters, 2008), whose shifts were 0.25 to 0.6 V in size (Sivasubramani et al., VLSI Symposium 2007).", "limits": "There is no silicon channel, gate metal or fixed charge, and the layer was put at the interface by hand. The potentials have no explicit long-range electrostatics. PET-MAD's energies favour large dipoles more than r²SCAN's do, so it probably exaggerates differences between layers. The slab's free faces can set its gap. The melt's height is fixed by an assumed volume for each oxide, which the added thickness mostly repeats.", "note": "This is one small glass. Its step scatters from glass to glass by 0.6 to 1.2 V, depending on the layer, so only the mean of many is a prediction. A state's shares are as the DFT code divides it among the atoms, and another division would give other shares.", "zero_of_the_shifts": "The blank only adds HfO₂ to HfO₂, which should shift nothing, yet its vacuum step lies 0.26 ± 0.05 V from that of the stack with no layer, for an unknown cause. So the zero of these shifts is unsure by about that much, and those from the blank were mostly more negative than the measured ones.", "threshold_shift_of_all_cells_V": {"mean": -0.516, "standard_error": 0.071, "cells": 128, "mean_from_the_stack_with_no_layer": -0.252}, "r2SCAN": {"vacuum_step_hafnia_less_silica_eV": -0.924, "slab_gap_eV": 3.246, "highest_filled_state_shares": {"O": 0.94, "Si": 0.0, "Hf": 0.05, "Nb": 0.01, "Sr": 0.0}, "lowest_empty_state_shares": {"O": 0.36, "Si": 0.01, "Hf": 0.08, "Nb": 0.54, "Sr": 0.0}, "threshold_shift_V": -1.461, "largest_force_left_eV_per_angstrom": 0.068, "dopants": {"Nb": {"effective_coordination_number": 4.58, "oxygen_bond_angstrom": 1.918, "share_of_its_oxygens_on_Si": 0.33, "share_of_its_oxygens_on_Hf": 0.56}, "Sr": {"effective_coordination_number": 4.94, "oxygen_bond_angstrom": 2.49, "share_of_its_oxygens_on_Si": 0.67, "share_of_its_oxygens_on_Hf": 0.0}}, "Si_O_Si_bridges": 42, "oxygens_on_one_Si": 12, "O_O_bonds": 0}, "structure_from_the_learned_potentials": {"cell_angstrom": [10.5, 10.5, 30.0], "elements": "O Si Si Si O O O Si O O O Si Si O Si O Si Si Si O Si O O Si O O O Si Si O O O O O Si O O Si O O Si O O O O Si O O Si O O O O Si O Si O O O Si Si O O Si O O O O O O O O Hf O O Hf O O O O Hf O O Hf Hf O Hf O O O Hf O Hf O O O O O Hf O Hf O O O Hf O O Hf O O Hf Hf O O Hf O O O O Hf Hf O O O O Hf O Hf O O Hf O O O Hf O O O Hf O Hf O O Hf Nb O O O O O O O O Nb O O O O O Nb Nb O O Nb Sr Sr Nb O O", "tags": "1110001111100100011011100101100111000101100000110010101100000111001000012121221112122112221111122121211122121111212222112211112222121122222211211111111111111111111111111", "positions_angstrom": [[6.154, 3.72, 11.124], [4.87, 2.722, 11.185], [6.307, 7.507, 9.429], [1.159, 3.825, 6.237], [6.919, 7.622, 6.252], [6.469, 1.469, 6.474], [10.344, 4.198, 10.175], [9.28, 3.72, 11.277], [7.782, 6.999, 18.424], [7.689, 0.185, 11.594], [4.174, 10.014, 11.774], [8.874, 3.632, 6.562], [10.361, 4.846, 8.738], [6.583, 1.633, 13.469], [3.841, 4.795, 6.041], [1.033, 4.197, 7.824], [7.846, 0.888, 7.151], [8.311, 1.002, 10.278], [4.647, 10.161, 10.23], [4.77, 3.497, 5.642], [6.722, 5.141, 11.617], [9.893, 0.713, 10.357], [0.022, 9.165, 13.05], [8.081, 8.376, 7.136], [1.217, 0.791, 8.474], [8.346, 4.942, 11.766], [1.856, 8.238, 7.654], [3.76, 4.279, 16.723], [0.574, 10.415, 9.65], [8.982, 2.022, 6.856], [10.392, 9.069, 9.106], [6.63, 6.433, 10.583], [5.606, 8.832, 10.079], [7.499, 9.906, 14.346], [2.26, 1.358, 7.371], [3.602, 4.779, 7.64], [3.718, 9.927, 8.864], [0.028, 2.074, 13.471], [2.317, 4.683, 5.448], [8.328, 2.575, 10.642], [7.76, 0.56, 13.226], [7.567, 8.204, 8.696], [1.594, 2.268, 6.222], [10.159, 4.002, 5.611], [4.715, 6.122, 5.719], [6.066, 3.047, 6.525], [4.836, 8.191, 13.68], [5.118, 1.27, 10.357], [0.318, 7.854, 8.13], [0.245, 6.421, 8.903], [1.562, 10.027, 10.879], [8.157, 9.908, 6.595], [4.36, 2.665, 12.733], [4.162, 3.597, 8.582], [10.256, 3.294, 12.48], [4.044, 9.508, 13.306], [7.372, 3.883, 6.0], [3.384, 2.216, 8.183], [7.768, 0.681, 8.737], [3.17, 9.232, 7.488], [5.41, 7.195, 6.729], [3.908, 3.647, 10.182], [6.08, 5.619, 12.98], [1.248, 10.055, 12.465], [5.585, 6.609, 8.244], [2.811, 0.039, 6.594], [2.405, 9.226, 13.284], [9.612, 7.793, 7.009], [8.996, 4.578, 7.885], [4.389, 8.449, 6.797], [5.712, 3.369, 8.097], [5.202, 1.361, 16.413], [4.141, 0.015, 24.123], [10.086, 2.377, 17.568], [5.613, 0.016, 22.738], [3.143, 10.45, 20.36], [2.848, 8.773, 24.495], [8.133, 7.014, 22.544], [7.061, 3.168, 18.472], [9.186, 1.22, 13.552], [2.995, 3.582, 20.407], [8.136, 3.515, 22.545], [7.296, 8.75, 20.812], [4.141, 3.516, 24.126], [6.725, 5.268, 23.03], [4.294, 8.914, 20.674], [0.579, 5.496, 19.217], [5.608, 7.017, 22.736], [0.042, 1.765, 24.546], [0.041, 8.767, 24.548], [7.979, 3.245, 16.717], [2.115, 4.551, 16.779], [7.911, 3.513, 20.386], [8.986, 4.966, 16.535], [1.539, 5.144, 20.915], [2.887, 0.016, 22.537], [5.289, 8.764, 24.551], [9.282, 4.759, 19.64], [9.393, 3.515, 24.126], [3.595, 8.189, 16.745], [1.474, 5.27, 23.024], [1.656, 1.688, 20.896], [10.049, 7.2, 20.213], [2.289, 1.504, 16.687], [1.478, 1.768, 23.023], [0.357, 7.019, 22.733], [4.13, 5.14, 20.48], [6.728, 1.766, 23.031], [4.151, 0.129, 18.431], [1.402, 3.439, 18.956], [7.95, 0.111, 20.316], [8.085, 6.917, 20.374], [5.613, 3.517, 22.739], [7.006, 5.269, 20.922], [1.477, 8.768, 23.022], [0.362, 0.017, 22.732], [0.039, 5.267, 24.549], [5.286, 5.267, 24.552], [6.747, 1.759, 20.798], [5.366, 1.753, 18.607], [9.391, 7.016, 24.126], [8.139, 0.01, 22.545], [4.152, 1.879, 20.249], [1.696, 8.862, 20.89], [8.17, 1.381, 16.124], [0.364, 1.481, 19.367], [2.885, 3.518, 22.542], [9.396, 0.014, 24.125], [8.099, 5.268, 24.499], [8.102, 1.768, 24.5], [0.646, 8.593, 19.177], [2.845, 5.272, 24.495], [3.832, 3.522, 15.25], [9.241, 1.924, 20.391], [6.726, 8.766, 23.029], [2.881, 7.025, 22.54], [0.36, 3.518, 22.733], [2.849, 1.769, 24.494], [4.138, 7.018, 24.124], [5.289, 1.766, 24.552], [3.552, 7.075, 20.448], [1.596, 9.47, 15.857], [8.099, 8.765, 24.502], [3.618, 10.207, 16.51], [1.162, 2.872, 16.627], [4.216, 3.437, 18.03], [1.759, 6.83, 14.422], [7.017, 0.374, 18.471], [8.687, 9.088, 16.954], [0.42, 2.754, 14.896], [9.724, 10.09, 19.516], [4.534, 5.667, 16.434], [4.192, 0.22, 14.446], [8.751, 6.84, 16.786], [6.916, 7.006, 16.016], [10.454, 7.055, 17.742], [5.709, 9.314, 16.592], [6.478, 3.408, 15.412], [1.211, 1.098, 12.966], [5.194, 2.23, 14.616], [0.784, 8.278, 14.691], [9.546, 7.494, 15.085], [1.64, 10.408, 18.854], [5.224, 7.382, 17.123], [3.921, 5.854, 13.898], [7.294, 7.598, 13.642], [7.404, 10.221, 16.506], [2.088, 7.019, 19.081], [5.048, 7.131, 18.886]]}, "structure_after_r2SCAN": {"cell_angstrom": [10.5, 10.5, 30.0], "elements": "O Si Si Si O O O Si O O O Si Si O Si O Si Si Si O Si O O Si O O O Si Si O O O O O Si O O Si O O Si O O O O Si O O Si O O O O Si O Si O O O Si Si O O Si O O O O O O O O Hf O O Hf O O O O Hf O O Hf Hf O Hf O O O Hf O Hf O O O O O Hf O Hf O O O Hf O O Hf O O Hf Hf O O Hf O O O O Hf Hf O O O O Hf O Hf O O Hf O O O Hf O O O Hf O Hf O O Hf Nb O O O O O O O O Nb O O O O O Nb Nb O O Nb Sr Sr Nb O O", "tags": "1110001111100100011011100101100111000101100000110010101100000111001000012121221112122112221111122121211122121111212222112211112222121122222211211111111111111111111111111", "positions_angstrom": [[6.136, 3.609, 11.027], [4.807, 2.679, 11.151], [6.313, 7.489, 9.428], [1.159, 3.825, 6.237], [6.919, 7.622, 6.252], [6.469, 1.469, 6.474], [10.329, 4.21, 10.169], [9.26, 3.679, 11.237], [7.322, 6.814, 17.954], [7.623, 0.09, 11.457], [4.062, 9.952, 11.711], [8.874, 3.632, 6.562], [10.361, 4.846, 8.738], [6.316, 1.392, 13.28], [3.841, 4.795, 6.041], [1.033, 4.197, 7.824], [7.846, 0.888, 7.151], [8.304, 0.979, 10.25], [4.628, 10.13, 10.221], [4.77, 3.497, 5.642], [6.672, 5.024, 11.548], [9.887, 0.717, 10.354], [-0.142, 9.032, 12.87], [8.081, 8.376, 7.136], [1.217, 0.791, 8.474], [8.297, 4.87, 11.745], [1.856, 8.238, 7.654], [3.559, 4.105, 16.618], [0.561, 10.422, 9.64], [8.982, 2.022, 6.856], [10.392, 9.069, 9.106], [6.641, 6.4, 10.577], [5.596, 8.796, 10.089], [7.386, 9.722, 14.117], [2.26, 1.358, 7.371], [3.602, 4.779, 7.64], [3.718, 9.927, 8.864], [-0.128, 1.974, 13.392], [2.317, 4.683, 5.448], [8.308, 2.55, 10.594], [7.595, 0.454, 13.083], [7.567, 8.204, 8.696], [1.594, 2.268, 6.222], [10.159, 4.002, 5.611], [4.715, 6.122, 5.719], [6.066, 3.047, 6.525], [4.682, 7.991, 13.454], [5.073, 1.23, 10.347], [0.318, 7.854, 8.13], [0.245, 6.421, 8.903], [1.543, 10.021, 10.853], [8.157, 9.908, 6.595], [4.216, 2.663, 12.658], [4.162, 3.597, 8.582], [10.268, 3.194, 12.375], [3.886, 9.322, 13.182], [7.372, 3.883, 6.0], [3.384, 2.216, 8.183], [7.768, 0.681, 8.737], [3.17, 9.232, 7.488], [5.41, 7.195, 6.729], [3.873, 3.652, 10.166], [5.966, 5.458, 12.881], [1.114, 9.94, 12.409], [5.585, 6.609, 8.244], [2.811, 0.039, 6.594], [2.248, 9.039, 13.171], [9.612, 7.793, 7.009], [8.996, 4.578, 7.885], [4.389, 8.449, 6.797], [5.712, 3.369, 8.097], [4.939, 1.198, 16.273], [3.713, -0.243, 23.723], [9.802, 2.124, 17.25], [5.185, -0.242, 22.338], [2.768, 10.186, 20.023], [2.42, 8.515, 24.095], [7.705, 6.757, 22.144], [6.754, 2.922, 18.139], [8.967, 1.222, 13.398], [2.664, 3.318, 20.027], [7.709, 3.258, 22.145], [6.927, 8.502, 20.409], [3.713, 3.258, 23.726], [6.297, 5.011, 22.63], [3.901, 8.655, 20.416], [0.241, 5.267, 18.806], [5.18, 6.759, 22.336], [-0.386, 1.507, 24.146], [-0.386, 8.509, 24.148], [7.845, 2.991, 16.504], [1.931, 4.444, 16.658], [7.612, 3.277, 20.01], [8.724, 4.751, 16.166], [1.139, 4.87, 20.511], [2.46, -0.241, 22.137], [4.861, 8.507, 24.151], [8.934, 4.457, 19.13], [8.965, 3.258, 23.726], [3.505, 7.902, 16.525], [1.047, 5.012, 22.624], [1.268, 1.427, 20.51], [9.636, 6.929, 19.766], [2.058, 1.279, 16.446], [1.05, 1.51, 22.623], [-0.071, 6.761, 22.333], [3.761, 4.892, 20.21], [6.3, 1.508, 22.631], [3.924, -0.155, 18.214], [1.062, 3.144, 18.578], [7.647, -0.147, 19.976], [7.669, 6.688, 19.932], [5.185, 3.259, 22.339], [6.67, 5.013, 20.514], [1.049, 8.51, 22.621], [-0.066, -0.24, 22.332], [-0.388, 5.009, 24.148], [4.858, 5.009, 24.152], [6.367, 1.508, 20.372], [5.111, 1.494, 18.436], [8.963, 6.759, 23.726], [7.711, -0.248, 22.145], [3.78, 1.598, 20.008], [1.269, 8.618, 20.502], [7.88, 1.142, 15.852], [-0.008, 1.168, 19.005], [2.458, 3.26, 22.142], [8.968, -0.244, 23.725], [7.671, 5.011, 24.099], [7.674, 1.51, 24.1], [0.304, 8.339, 18.745], [2.418, 5.014, 24.095], [3.605, 3.335, 15.16], [8.898, 1.654, 20.067], [6.298, 8.508, 22.629], [2.453, 6.768, 22.14], [-0.068, 3.261, 22.333], [2.421, 1.511, 24.094], [3.71, 6.76, 23.724], [4.862, 1.508, 24.152], [3.204, 6.818, 20.111], [1.386, 9.112, 15.732], [7.671, 8.508, 24.102], [3.394, 9.927, 16.321], [1.011, 2.704, 16.479], [3.895, 3.205, 17.932], [1.574, 6.586, 14.145], [6.783, 0.124, 18.154], [8.569, 8.844, 16.652], [0.174, 2.707, 14.795], [9.401, 9.83, 19.173], [4.47, 5.405, 16.347], [4.003, -0.002, 14.334], [8.468, 6.613, 16.331], [6.7, 6.846, 15.564], [10.154, 6.783, 17.344], [5.535, 9.106, 16.356], [6.306, 3.21, 15.199], [1.051, 0.939, 13.022], [5.006, 2.064, 14.516], [0.6, 8.015, 14.46], [9.314, 7.24, 14.693], [1.332, 10.136, 18.454], [5.156, 7.15, 16.961], [3.809, 5.655, 13.789], [7.133, 7.528, 13.214], [7.234, 9.953, 16.237], [1.753, 6.785, 18.73], [4.819, 6.898, 18.719]]}, "run_times": ["melt and quench of 2 cells with the learned potential PET-MAD, 64 runs (169 atoms): 2,205 to 4,944 s each on 4 vCPUs (AMD EPYC, Intel Xeon).", "r²SCAN relaxation, 128 runs (169 atoms): 111 to 1,099 s each on 16 vCPUs (AMD EPYC, Intel Xeon).", "HSE06 single point, 4 runs (169 atoms): 455 to 618 s each on 16 vCPUs (AMD EPYC)."]}